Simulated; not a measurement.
{"film": "amorphous InGaZnO₄", "defect": "one H in an oxygen vacancy", "method": "Plane-wave PAW DFT in VASP 6.6.1, with the potentials In_d, Ga_d_GW, Zn, O and H, at 450 eV, in a periodic amorphous cell of about 72 metal atoms, made self-consistent at the one k-point (¼, ¼, ¼). Each run begins with a rough one in PBEsol, which in a charged cell gives a BRMIX warning, as it starts from neutral atoms. Every run is a single point at a structure that r²SCAN relaxed in our DFT code, in a cell that a learned potential had quenched. A defect's structure is a minimum from a search about one site. It needn't be the lowest there, nor its charge the stable one. The cell has one defect for about 100 O, and a uniform background cancels any charge. Its O are matched to the perfect film's by the least movement, which also names any vacant site, and a distance from the defect is from the nearest of that site and its H. r²SCAN and LAK are meta-GGAs, and HSE06 is a screened hybrid. A hyperfine coupling, as ESR or ENDOR sees it, is between the cell's one unpaired electron and a nucleus, with the atoms at rest, scalar relativity and no spin–orbit coupling. It has an isotropic (Fermi contact) part and a dipolar one, and its principal values include both. The core's polarisation is included for O, and left out for the metals. The nuclear g-factors are 5.586 for ¹H, −0.758 for ¹⁷O, 1.231 for ¹¹⁵In, 1.344 for ⁶⁹Ga and 0.350 for ⁶⁷Zn, from PySCF's table. An atom's spin is that within its own sphere, so the atoms' spins add up to less than one, and H's small sphere holds only about 37% of a neutral H atom's. The spread is the share of the atoms over which the spin lies, by the participation ratio of their spins' sizes. The pattern's standard deviation is that in field of all the ESR lines together, resolved splittings included, from the couplings of all the cell's In, Ga and H, taken as those isotopes, over all directions, at a g of 2 and in a much greater field. It isn't one line's width, and where one nucleus gives most of it, ESR may see separate lines. In, Ga and Zn count as bonded to O within 2.65, 2.35 and 2.5 Å, and to H within 2.45, 2.2 and 2.25, and H to O within 1.3.", "film's_making": "The film is modelled by 8 cubic, periodic and stoichiometric cells of 168 atoms, with no surface and no hydrogen of their own. A learned potential cooled each from a melt, at 10 K/ps from 1,900 to 700 K, at no pressure. r²SCAN relaxed the cells to zero pressure, though a cube keeps a shear stress of about 1 GPa, and aged them: it put a vacancy (neutral, and +2) or a proton at each O, or a hydride beside each metal atom, relaxed, undid that and relaxed again, and kept any form that was over 0.04 eV lower with no O–O or metal–metal bond. A wider search can still find lower ones. A sputtered or ALD film isn't made so, and its structure may differ.", "known_errors": "Such a form is almost never the stable one, and many sites have none. Of about 2,100, 99% lay over the mean of the two neighbouring charges in HSE06, and a neutral H atom by 1.7 to 3.2 eV. In eight small radicals in r²SCAN, each element's largest principal values were on average within 3% of those of PySCF with all electrons. In another, whose spin lies in a p orbital of O, r²SCAN's isotropic part there was 50% too large, and HSE06's 4%. At a Zn with spin in its d shell, the core's term that is left out can exceed the isotropic coupling. In six defects' cells in r²SCAN, four k-points moved the largest isotropic coupling by at most 3%, though in three the gap closed, so a larger cell, which wasn't tried, might not hold the electron so. LAK's and HSE06's values are at r²SCAN's structure, and would differ at their own. No second code has repeated a film.", "lab_check": "Against the largest principal values at ten nuclei, of interstitial Zn in ZnSe, H in CaF₂, muonium in MgO and the radicals ZnH, GaO and InO, HSE06's median miss was 5%, with eight within 30%, which passes our bars of 15% and three quarters. r²SCAN's was 5%, and LAK's 6%. But the only Ga and In among them, in GaO and InO, were 46 and 68% too small in HSE06, 30 and 44% in r²SCAN, and 10 and 12% in LAK. We found no measured coupling of a vacancy, or in a film.", "series": "Hyperfine couplings: single H atoms in oxygen vacancies in amorphous InGaZnO₄", "cell": {"name": "cell 5, site 92", "atoms_with_no_defect": "In24 Ga24 Zn24 O96", "side_Å": 12.84, "film's_density_g/cm³": 5.84}, "charge": "0", "hydrogen_is": "H on metal", "metals_about_the_vacant_site_in_the_perfect_film": "In3Ga", "atoms_within_4_Å_of_the_defect_or_described_below,_by_their_numbers_in_this_cell,_xyz_in_Å": "the vacant site: 0.36 0.49 0.09; H 167: 0.00 0.00 0.00; Ga 32: 1.41 -0.36 -1.01; O 117: 2.02 1.13 -0.05; In 4: -1.25 -0.86 1.05; In 12: 0.61 1.82 1.51; O 76: 0.33 0.42 -2.35; In 23: -1.33 1.42 -1.52; O 105: -0.79 2.77 0.13; O 152: -2.49 0.66 0.06; O 77: 1.35 -2.19 -0.65; O 135: 0.52 -1.66 2.12; O 165: -1.17 1.03 2.36; O 85: -1.85 -2.00 -0.74; O 142: 1.65 0.69 3.10; Ga 47: 2.76 2.73 -0.81; Zn 66: -0.32 -3.38 -0.81; Zn 58: -2.49 2.24 1.44; Zn 53: 2.04 -2.79 1.27; O 146: 1.39 3.54 -1.70; Zn 65: 3.15 -0.25 2.47; Ga 42: -2.53 -1.51 -2.46; O 154: 2.86 3.31 0.99; O 98: -2.67 -1.42 2.47; Ga 31: 0.76 -0.91 3.78; Zn 62: 4.11 -0.77 -1.99; O 140: 3.47 -2.19 -3.11", "about_this_form": ["A wider search in r²SCAN has since found a lower form at this site and charge."], "electrons": "one more than O²⁻, OH⁻, H⁻ and H₂ need", "spin's_spread": {"r²SCAN": 0.052, "LAK": 0.052, "HSE06": 0.045}, "atom_with_the_most_spin_in_its_sphere": {"r²SCAN": "Zn 62", "LAK": "Zn 62", "HSE06": "Zn 62"}, "nuclei,_which_are_any_H_and_the_atoms_with_the_most_spin_or_contact_density": [{"nucleus": "¹H of atom 167", "neighbours_(and_how_many_O_each_metal_has)": "Ga at 1.77 Å (3 O), In at 1.84 Å (5 O), In at 2.44 Å (5 O); nearest O at 2.32 and 2.41 Å", "spin_in_s,_p_and_d": {"r²SCAN": "0.002 0.000 0.000", "LAK": "0.002 0.000 0.000", "HSE06": "0.002 0.000 0.000"}, "isotropic_coupling_MHz": {"r²SCAN": 8.7, "LAK": 6.0, "HSE06": 7.2}, "principal_values_MHz": {"r²SCAN": [7.1, 7.6, 11.6], "LAK": [4.2, 4.8, 8.9], "HSE06": [5.4, 6.0, 10.2]}}, {"nucleus": "⁶⁷Zn of atom 62", "neighbours": "O at 1.92, 1.94 and 1.99 Å; nearest metal Ga at 2.90 Å", "from_the_defect_Å": 4.47, "in_the_perfect_film": "O at 1.93, 1.95, 1.96 and 1.96 Å; nearest metal Ga at 2.98 Å", "moved_from_there_Å": 0.19, "spin_in_s,_p_and_d": {"r²SCAN": "0.076 0.062 -0.002", "LAK": "0.080 0.066 -0.005", "HSE06": "0.078 0.062 -0.001"}, "isotropic_coupling_MHz": {"r²SCAN": 344, "LAK": 350, "HSE06": 344}, "principal_values_MHz": {"r²SCAN": [334, 335, 364], "LAK": [339, 340, 372], "HSE06": [333, 334, 364]}}, {"nucleus": "⁶⁹Ga of atom 32", "neighbours": "O at 1.87, 1.87 and 1.90 Å; H at 1.77 Å; nearest metal Zn at 2.90 Å", "from_the_defect_Å": 1.74, "in_the_perfect_film": "O at 1.83, 1.83, 1.85 and 1.89 Å; nearest metal Zn at 3.04 Å", "moved_from_there_Å": 0.16, "spin_in_s,_p_and_d": {"r²SCAN": "0.033 0.058 0.011", "LAK": "0.032 0.055 0.011", "HSE06": "0.036 0.062 0.013"}, "isotropic_coupling_MHz": {"r²SCAN": 617, "LAK": 608, "HSE06": 667}, "principal_values_MHz": {"r²SCAN": [573, 578, 700], "LAK": [562, 566, 696], "HSE06": [621, 625, 755]}}, {"nucleus": "¹⁷O of atom 140", "neighbours_(and_how_many_O_each_metal_has)": "Ga at 1.82 Å (4 O), Zn at 1.92 Å (3 O), Zn at 2.11 Å (6 O), Zn at 2.14 Å (5 O)", "from_the_defect_Å": 5.15, "in_the_perfect_film": "Ga at 1.82 Å (4 O), Zn at 1.96 Å (4 O), Zn at 2.10 Å (6 O), Zn at 2.16 Å (5 O)", "moved_from_there_Å": 0.09, "spin_in_s,_p_and_d": {"r²SCAN": "0.005 0.057 0.000", "LAK": "0.005 0.059 0.000", "HSE06": "0.006 0.052 0.000"}, "isotropic_coupling_MHz": {"r²SCAN": -45.5, "LAK": -48.2, "HSE06": -46.8}, "principal_values_MHz": {"r²SCAN": [-34.3, -34.4, -67.8], "LAK": [-37.2, -37.3, -70.0], "HSE06": [-36.1, -36.4, -67.8]}}, {"nucleus": "¹⁷O of atom 117", "neighbours_(and_how_many_O_each_metal_has)": "Ga at 1.87 Å (3 O), Ga at 1.91 Å (4 O), In at 2.21 Å (5 O)", "from_the_defect_Å": 1.79, "in_the_perfect_film": "Ga at 1.85 Å (4 O), Ga at 1.89 Å (4 O), Zn at 1.93 Å (4 O)", "moved_from_there_Å": 1.7, "spin_in_s,_p_and_d": {"r²SCAN": "0.008 0.043 0.000", "LAK": "0.008 0.050 0.000", "HSE06": "0.009 0.041 0.000"}, "isotropic_coupling_MHz": {"r²SCAN": -70.9, "LAK": -74.0, "HSE06": -75.8}, "principal_values_MHz": {"r²SCAN": [-61.9, -62.2, -88.5], "LAK": [-64.7, -65.3, -92.1], "HSE06": [-66.9, -67.2, -93.4]}}, {"nucleus": "¹¹⁵In of atom 12", "neighbours": "O at 2.13, 2.13, 2.18, 2.21 and 2.21 Å; H at 2.44 Å; nearest metal Zn at 3.13 Å", "from_the_defect_Å": 1.96, "in_the_perfect_film": "O at 2.11, 2.11, 2.17, 2.20, 2.21 and 2.28 Å; nearest metal Zn at 3.13 Å", "moved_from_there_Å": 0.17, "spin_in_s,_p_and_d": {"r²SCAN": "0.009 0.005 0.001", "LAK": "0.009 0.005 0.001", "HSE06": "0.009 0.005 0.001"}, "isotropic_coupling_MHz": {"r²SCAN": 293, "LAK": 253, "HSE06": 268}, "principal_values_MHz": {"r²SCAN": [287, 288, 304], "LAK": [247, 247, 265], "HSE06": [262, 263, 279]}}, {"nucleus": "¹¹⁵In of atom 23", "neighbours": "O at 2.09, 2.11, 2.11, 2.20 and 2.39 Å; nearest metal Zn at 3.28 Å", "from_the_defect_Å": 2.47, "in_the_perfect_film": "O at 2.11, 2.15, 2.16, 2.17, 2.27 and 2.56 Å; nearest metal Ga at 3.10 Å", "moved_from_there_Å": 0.53, "spin_in_s,_p_and_d": {"r²SCAN": "0.006 0.002 0.001", "LAK": "0.006 0.002 0.000", "HSE06": "0.006 0.002 0.001"}, "isotropic_coupling_MHz": {"r²SCAN": 203, "LAK": 164, "HSE06": 179}, "principal_values_MHz": {"r²SCAN": [200, 201, 208], "LAK": [162, 162, 170], "HSE06": [176, 176, 184]}}], "ESR_pattern's_standard_deviation_mT": {"whole": {"r²SCAN": 46.5, "LAK": 41.0, "HSE06": 44.1}, "without_the_nucleus_that_adds_most": {"r²SCAN": 35.4, "LAK": 31.7, "HSE06": 34.5}}, "run_times": ["r²SCAN single point with spin, and hyperfine couplings, in VASP (168 atoms): 1,685 s on 16 vCPUs (Intel Xeon).", "LAK single point with spin, and hyperfine couplings, in VASP (168 atoms): 2,627 s on 16 vCPUs (AMD EPYC).", "HSE06 single point with spin, and hyperfine couplings, in VASP (168 atoms): 2,690 s on 32 vCPUs (Intel Xeon)."]}